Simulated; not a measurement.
{"formula": "CaTe", "space_group": "Fm-3m", "property": "the band gap in LAK, TASK, mTASK or HLE17, semilocal stand-ins for a hybrid", "method": {"name": "a meta-GGA made for gaps, starting from the crystal as relaxed in r²SCAN+rVV10", "program": "VASP 6.6.1", "settings": {"functional": "mTASK"}, "run_in": "mTASK", "in_general": "Each meta-GGA is self-consistent on the ground state's structure and magnetic order, without spin–orbit coupling. In our tests against measured gaps, mean errors for s–p semiconductors and wide-gap insulators were: TASK +0.1 and −0.5 eV, mTASK +0.4 and +0.5, LAK −0.2 and −2.4, HLE17 −0.3 and −1.7, and r²SCAN −0.6 and −2.5. All were low for oxides with empty d shells, and TASK averaged −0.7 in oxides and fluorides. VASP gives the levels, and our own scripts find the band edges. Any check in GPAW calls Libxc through a wrapper of our own for LAK and HLE17, and makes some of its PAW files afresh."}, "structure": {"cell": {"a": 6.348}, "sites": [["Ca", "4a", 0, 0, 0], ["Te", "4b", 0.5, 0.5, 0.5]], "relaxed_in": "r²SCAN+rVV10", "starting_structure": "a measured one from the Crystallography Open Database"}, "values": {"band_gap_in_mTASK_in_eV": 3.07, "excess_of_the_least_direct_gap_over_the_band_gap_in_mTASK_in_eV": 1.16}, "notes_on_the_results": {"notes": ["Band gap in mTASK, by VASP, on the structure that r²SCAN+rVV10 gave: 3.07 eV, indirect, from Γ to X. The least direct gap is 4.23 eV, at X.", "Band gap in r²SCAN+rVV10 itself, by our DFT code in the ground state: 1.88 eV, indirect, from Γ to X."]}, "run_times": {"this_calculation": ["VASP, mTASK ground state and band-edge search (2 atoms, 5×5×5 k-mesh): 31 s on 16 vCPUs (AMD EPYC)."]}}